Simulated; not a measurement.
{"fragment": "CH3OH", "formula": "CH4O", "covered_by": "(MeCp)*, 3 in the cell, or 1.9 a nm²", "abbreviations": {"MeCp": "methylcyclopentadienyl, C6H7"}, "face": "Ir(111)", "about": "Part of a network of reactions for the thermal atomic layer deposition of Ir on itself. The slab was cut from the crystal at rev-vdW-DF2's lattice (a = 3.859 Å), and is 11.1 Å thick, with its lowest 67% of atoms held. In rev-vdW-DF2's tests of this slab with Cl, CO and an adatom, a finer k-mesh than the energies' moved an energy of adsorption by up to 0.02 eV (1.0%), a wider cell (where the site was the same) by 0.05 eV (2.3%), and more held layers by 0.06 eV (2.9%), where the percentages are of those energies' mean size.", "method": "Plane-wave PAW DFT in our DFT code. rev-vdW-DF2 made the structures and vibrations, from starts that learned potentials proposed, and r²SCAN+rVV10, optB88-vdW and RPBE are single points on those structures. optB88-vdW is close kin to rev-vdW-DF2, so their agreement shows little. RPBE has no dispersion, so it binds large fragments too weakly, to the slab and to each other. A star marks what is adsorbed. Energies are electronic, with no zero-point energy unless they say so. PET-MAD ran with D3 dispersion. The slab is Ir150, with its lowest 100 atoms held, in a cell of 1.61 nm² by 30 Å, with a dipole correction. Its k-mesh is 2×2 shifted for structures and 3×3 shifted for energies, which are extrapolated from a Gaussian smearing of 0.2 eV. Each energy had a search for lower electronic states. rev-vdW-DF2's also tested for a magnet, and the other methods have spin only where it found one. In a bond or a structure the slab's atoms are marked (s) and the layer's (l), and z is from the slab's highest atom under the layer alone. Atoms count as bonded within 1.22 times the sum of their covalent radii plus 0.1 Å, and hollows of different stacking aren't told apart. Wavenumbers are with the slab held still, so by the reduced mass the stretch of a bond to one of its atoms is too low, by up to about half where that atom is much the lighter. The layer is held still too, so the stretch of a heavy atom's bond to one of its light atoms can be several times too low. The layer's copies are spectators, and whatever the equation names is added to them. Every structure has that same count, which stay whole on the slab but are arranged anew, and its energy is taken against the layer alone, as its own search arranged it, which needn't be the lowest way. What is added can squeeze the spectators into the rest of a small cell, which can cost more than on a wide face at this coverage. Only a metal atom that is added, bare or in a complex, may bond to spectators, and not if one of its ligands is their like. Any other bond to one counts as another species, and so as another step. Whether such a layer would form, or last at a process's temperature, isn't tested here.", "the_layer_alone_in_rev-vdW-DF2": {"copies_by_their_bonds": {"C to 1 Ir (×5)": 3}}, "known_errors": ["Against 9 binding energies of H, O and small molecules on Ru, Rh and Ir, derived from measurements, the mean absolute error was 0.33 eV (29% of the mean size) in rev-vdW-DF2, 0.49 (43%) in r²SCAN+rVV10, 0.33 (29%) in optB88-vdW and 0.29 (25%) in RPBE. In rev-vdW-DF2, all of them were too strong. RPBE's error is mostly that of NH₃ and two alkanes, which it binds too weakly or not at all. In rev-vdW-DF2, 7 differences between them of over 0.2 eV (0.61 on average) were 25% off, and 100% had the right sign. So rev-vdW-DF2 missed our pass mark (0.2 eV and 25%, with differences under 50% off and 85% right in sign). Trends between faces are barely tested. No measured case had a halogen, a precursor or a large ligand, or was on Mo or a compound.", "That check is of clean faces. Among spectators only two values were checked, water's binding among O on Ru and CO's barrier to burning among O on Rh (with 0.44 of a layer, against the measured 0.5), and the mean absolute error was 0.18 eV (20% of the mean size) in rev-vdW-DF2, 0.33 (37%) in r²SCAN+rVV10, 0.18 (21%) in optB88-vdW and 0.27 (30%) in RPBE. These are too few for a pass.", "A lower arrangement may exist. A fragment that is no step's reactant has seldom had such a start.", "Of 161 random states and tops on covered faces, a search twice as long from another seed found one lower by over 0.1 eV for 29 (18%), by 1.12 eV at most, and only a higher one for 25. It found one for 1 of the 2 that had none.", "In 14 random cases with no spin in the narrower cells, VASP's r²SCAN+rVV10 gave the saddles' heights over their two ends within 0.008 eV of this program's on average (1.0% of their mean size), and 0.04 eV at worst."], "search": "The learned potential PET-MAD relaxed 73 starts, and then 32 changes to the lowest. Another learned potential relaxed the lowest again. DFT relaxed 4 of the proposed structures.", "reaction": "CH3OH(g) → CH3OH*", "its_energy_eV": {"covered": {"rev-vdW-DF2": -0.54, "r²SCAN+rVV10": -0.61, "optB88-vdW": -0.62, "RPBE": -0.02, "range": "0.60 eV, 134% of their mean size (0.08 eV without RPBE)", "signs": "too near zero to tell"}, "clean": {"rev-vdW-DF2": -0.71, "r²SCAN+rVV10": -0.9, "optB88-vdW": -0.73, "RPBE": -0.04}}, "rise_from_the_clean_face_eV": {"rev-vdW-DF2": 0.17, "r²SCAN+rVV10": 0.29, "optB88-vdW": 0.11, "RPBE": 0.02, "range": "0.27 eV, 183% of their mean size (0.18 eV without RPBE)", "signs": "too near zero to tell"}, "in_rev-vdW-DF2": {"bonded": "no bond to the slab", "bonded_on_the_clean_face": "O to 1 Ir", "bonds_to_the_slab_Å": "none, and the nearest contact is 2.59 Å", "own_bonds_Å": {"C1–H2": 1.1, "C1–H3": 1.1, "C1–H4": 1.1, "C1–O5": 1.43, "O5–H6": 0.99}, "bader_charge_e": -0.07, "bader_charges_e": {"C1": 0.49, "H2": 0.0, "H3": 0.01, "H4": -0.01, "O5": -1.08, "H6": 0.52}, "work_function_eV": {"the_layer_alone": 4.01, "with_it": 4.11}, "wavenumbers_cm-1": "41 66 72 79 126 148 379 1009 1066 1136 1328 1414 1438 1458 2884 2934 2985 3319", "to_the_nearest_spectators_Å": ["H4–H(l) 2.30", "O5–H(l) 2.48", "O5–H(l) 2.58"], "structure_Å": "C1 0.00 0.00 3.66; H2 -0.67 -0.19 4.51; H3 -0.51 0.69 2.96; H4 0.91 0.49 4.04; O5 0.30 -1.25 3.04; H6 0.44 -1.09 2.07; H(l) 1.93 1.81 2.45; H(l) 1.91 -3.06 2.50; H(l) -0.94 -3.51 2.86"}, "notes": ["Some of the clean face's values are from a cell of another width.", "CH3OH* is bound differently on the clean face (O to 1 Ir), so the two faces' values are of unlike states."], "run_times": ["a search for a fragment's layers with the learned potential PET-MAD (241 atoms): 2,875 s on 16 vCPUs (AMD EPYC).", "anneals by molecular dynamics, and relaxations with a learned potential, and not DFT (189 atoms): 151 s on one shared H100.", "relaxations with a learned potential, and not DFT, 2 runs (189 to 195 atoms): 1 to 2 s each on one shared H100.", "rev-vdW-DF2 relaxation of a slab in our DFT code, 8 runs (189 to 195 atoms): 233 to 1,409 s each on 16 vCPUs (AMD EPYC, Intel Xeon).", "a run of our DFT code that needed more memory, 2 runs (189 to 195 atoms): 253 to 355 s each on 16 vCPUs (AMD EPYC, Intel Xeon).", "rev-vdW-DF2 single point on a slab in our DFT code, with a search for lower electronic states, 2 runs (189 to 195 atoms): 839 to 2,201 s each on 32 vCPUs (AMD EPYC, Intel Xeon).", "a search for a fragment's poses with the learned potential PET-MAD (156 atoms): 362 s on 16 vCPUs (AMD EPYC).", "a search for a fragment's poses among spectators with the learned potential PET-MAD (195 atoms): 1,400 s on 16 vCPUs (AMD EPYC).", "r²SCAN+rVV10 single point on a slab in our DFT code, with a search for lower electronic states, 2 runs (189 to 195 atoms): 682 to 717 s each on 16 vCPUs (AMD EPYC).", "optB88-vdW single point on a slab in our DFT code, with a search for lower electronic states, 2 runs (189 to 195 atoms): 251 to 967 s each on 16 vCPUs (AMD EPYC, Intel Xeon).", "RPBE single point on a slab in our DFT code, with a search for lower electronic states, 2 runs (189 to 195 atoms): 181 to 229 s each on 16 vCPUs (AMD EPYC).", "rev-vdW-DF2 single point on a slab in our DFT code, with a search for lower electronic states (189 atoms): 160 s on 16 vCPUs (AMD EPYC).", "rev-vdW-DF2 force constants of an adsorbate by finite differences in our DFT code (195 atoms): 2,444 s on 16 vCPUs (AMD EPYC)."]}